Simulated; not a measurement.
{"formula": "RbFeBr3", "space_group": "C2/c", "property": "effective masses", "method": {"name": "r²SCAN+U+rVV10 without spin–orbit coupling or phonons, as the bare bands' conductivity masses, averaged over each edge's carriers at 300 K", "program": "The DFT code and BoltzTraP2 26.3.1"}, "notes": ["A carrier's mass is the harmonic mean over directions.", "The distance to the next band is the least at one k-point, among the states within 0.1 eV of the edge.", "The moments are held in their order, which a real crystal may have lost at 300 K. Another order, even of nearly the same energy, can halve or double a heavy mass.", "Values are capped at 50 mₑ. A heavier mass is only rough, and the interpolation's noise can make it far too light.", "These masses can depend strongly on the U, and with the same U two codes differed by a quarter in one of our tests. Real carriers in such a crystal may hop as small polarons, which are left out.", "The remaining notes are on the crystal's structure and ground state.", "In our tests on five chlorides and bromides, the gap in r²SCAN with a U was up to 1.5 eV too narrow.", "r²SCAN+U+rVV10 can choose the wrong magnetic order, or give one to a crystal that really has none.", "With a U, an order of the d orbitals can distort a crystal far more than it really does."], "caution": "Some of these results are doubtful; see the notes after them.", "structure": {"cell": {"a": 7.338, "b": 12.854, "c": 6.316, "beta": 94.09}, "sites": [["Rb", "4e", 0, 0.3283, 0.25], ["Fe", "4a", 0, 0, 0], ["Br", "4e", 0, 0.8337, 0.25], ["Br", "8f", 0.2495, 0.0807, 0.2829]], "relaxed_in": "r²SCAN+U+rVV10 (U = 2.5 eV on Fe)", "starting_structure": "a calculated one, made by putting other elements into a structure from the Materials Project or the Crystallography Open Database and relaxing it with the learned potential PET-OMat"}, "values": {"electron_mass_mₑ": 6.2, "electron_masses_by_direction_mₑ": {"at 15° from [101]": 4.3, "at 23° from c": 4.8, "along b": 22}, "electron_density_of_states_mass_mₑ": 5.1, "effective_density_of_conduction_states_at_300_K_per_cm3": 2.9e+20, "distance_to_the_next_conduction_band_of_its_spin_eV": 0.0, "hole_mass_mₑ": 38, "hole_masses_by_direction_mₑ": {"at 12° from the normal to the ab plane": 22, "at 12° from a": "over 50", "along b": "over 50"}, "hole_density_of_states_mass_mₑ": 18, "effective_density_of_valence_states_at_300_K_per_cm3": 2e+21, "distance_to_the_next_valence_band_of_its_spin_eV": 0.0}, "ground_state": {"method": "r²SCAN+U+rVV10", "program": "dft", "energy_above_hull_meV_per_atom": 0, "magnetic_order": "antiferromagnetic"}, "notes_on_the_results": {"notes": ["Holes: 22.3 mₑ at 12° from the normal to the ab plane, 59 at 12° from a and 60 along b, with a harmonic mean of 38.3. Their density-of-states mass, with all bands and valleys, is 18.5 mₑ. At the edge's own wavevector, the next band of its spin lies 0.03 eV lower. Among the states within 0.1 eV of the edge, that vertical distance falls to zero.", "The magnetic cell is twice as large as the crystal's primitive cell. That folds the bands, so the next band can be the same one, brought from another wavevector.", "The remaining notes are on the crystal's structure and ground state.", "The crystal's relaxation began in space group P6_3/mmc with 10 atoms in the primitive cell, and didn't keep that symmetry."], "on_the_method": {"known_error": "We have no test on magnets or on bands as narrow as its electrons' and holes', whose masses depend strongly on the functional and the U, and whose real carriers often hop as small polarons."}}, "run_times": {"this_property": ["r²SCAN+U+rVV10 single point with band energies, 6 runs (20 atoms, 64 k-points, spin-polarised): from 35 s (bands at 1 k-point) to 3.7 min (bands at 320 k-points) on 16 vCPUs, summing to 10 min.", "BoltzTraP2, band interpolation and Boltzmann transport (20 atoms, 24 bands, 340 irreducible k-points): 6 s on 4 vCPUs (Intel Xeon).", "Together these used 2.8 vCPU-hours."]}}